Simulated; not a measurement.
{"formula": "PtGeTe4", "space_group": "C2/m", "property": "band gap", "method": {"name": "HSE06, without phonons or spin–orbit coupling, but for the values that name the coupling", "program": "dft", "known_error": "In our tests HSE06 closed several narrow gaps, of up to 0.3 eV, and an optical one of 0.75 eV. A zero can also be false where the real crystal has a lower symmetry."}, "notes": ["The calculation keeps the crystal's symmetry, so it could miss a gap that needs orbitals or charges to order, or atoms to pair."], "structure": {"cell": {"a": 13.043, "b": 4.066, "c": 6.903, "beta": 121.3}, "sites": [["Pt", "2a", 0, 0, 0], ["Ge", "2d", 0, 0.5, 0.5], ["Te", "4i", 0.1395, 0, 0.4593], ["Te", "4i", 0.37, 0, 0.0263]], "relaxed_in": "r²SCAN+rVV10", "starting_structure": "a calculated one from the Alexandria database"}, "values": {"band_gap_eV": 0.0, "band_gap_with_spin_orbit_eV": 0.0}, "ground_state": {"method": "r²SCAN+rVV10", "program": "dft", "energy_above_hull_meV_per_atom": 53, "band_gap_eV": 0.0, "band_gap_with_spin_orbit_eV": 0.0, "magnetic_order": "none"}, "notes_on_the_results": {"notes": ["When HSE06 is made self-consistent with spin–orbit coupling, there is still no gap.", "The remaining notes are on the crystal's structure and ground state.", "The crystal's relaxation began in space group P-1 with 6 atoms in the primitive cell, and ended within 0.03 Å of the higher symmetry of space group C2/m."]}, "run_times": {"this_property": ["HSE06 single point with band energies (6 atoms, 96 k-points, bands at 11 k-points): 26 s on 16 vCPUs (AMD EPYC).", "HSE06 single point (6 atoms, 96 k-points): 18 s on 16 vCPUs (AMD EPYC).", "r²SCAN+SOC single point with band energies (6 atoms, 200 k-points, with a search for the band edges over many further k-points): 22 s on 16 vCPUs (AMD EPYC).", "HSE06+SOC single point with band energies (6 atoms, 96 k-points, bands at 3 k-points): 3.4 min on 16 vCPUs (AMD EPYC).", "r²SCAN single point (6 atoms, 72 k-points): 9 s on 4 vCPUs (AMD EPYC).", "r²SCAN single point (6 atoms, 640 k-points): 15 s on 16 vCPUs (AMD EPYC).", "r²SCAN single point with band energies (6 atoms, 288 k-points, bands at 734 k-points): 17 s on 16 vCPUs (AMD EPYC).", "Together these used 82 vCPU-minutes."]}}